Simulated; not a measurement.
{"formula": "KCrP2Se5S2", "space_group": "C2", "property": "magnetic ordering temperature, exchange couplings and magnons", "method": {"name": "r²SCAN+rVV10 fit to collinear orders' energies, with a classical Monte Carlo", "program": "The DFT code and UppASD 6.0.2", "known_error": "On insulators in our tests, it came within a quarter of the measured ordering temperature for 8 of 17, and was mostly too high."}, "notes": ["The couplings are from the energies of collinear orders, with the relaxed crystal held. 10 runs were made, in cells of up to 22 atoms. The k-meshes have 18 to 24 points.", "The magnons are from linear spin-wave theory without anisotropy.", "The Curie–Weiss temperature is much rougher than an ordering temperature, and can have the wrong sign where couplings compete.", "A coupling's neighbours are the number of such pairs that an atom of its first site has, on average.", "With the same couplings, quantum spins S would have mean-field and Curie–Weiss temperatures (S + 1)/S times as large as these classical ones.", "For Cr, Mn, Fe and Ni, r²SCAN's couplings are about 1.2 to 2.2 times too strong (judging by Alaei et al., arXiv:2504.15764). Classical spins order too low, which partly hides that in the temperature.", "The remaining notes are on the crystal's structure and ground state.", "Without a U, the gap in r²SCAN+rVV10 of a compound with moments on an open d shell can be several times too narrow.", "r²SCAN+rVV10 can choose the wrong magnetic order, or give one to a crystal that really has none."], "caution": "Some of these results are doubtful; see the notes after them.", "structure": {"cell": {"a": 8.901, "b": 10.067, "c": 6.464, "beta": 94.41}, "sites": [["K", "2a", 0, 0, 0], ["Cr", "2b", 0, 0.3636, 0.5], ["P", "4c", 0.2035, 0.7138, 0.5795], ["Se", "2b", 0, 0.85, 0.5], ["Se", "4c", 0.1427, 0.5323, 0.7347], ["Se", "4c", 0.166, 0.3426, 0.2011], ["S", "4c", 0.1694, 0.1983, 0.6656]], "relaxed_in": "r²SCAN+rVV10", "starting_structure": "a calculated one from the Open Quantum Materials Database"}, "values": {"neel_temperature_K": 13, "mean_field_temperature_K": 22, "curie_weiss_temperature_K": -21, "model_keeps_the_order": true, "magnon_bandwidth_meV": 5.5, "fastest_magnon_speed_km_per_s": 2.8, "slowest_magnon_speed_km_per_s": 0.74, "mean_spins_with_what_they_induce_μB": {"Cr": 3.0}, "chief_couplings": [{"pair": "Cr–Cr", "distance_Å": 6.46, "neighbours": 2, "spins": "parallel", "J_meV": 0.69}, {"pair": "Cr–Cr", "distance_Å": 6.72, "neighbours": 4, "spins": "opposed", "J_meV": -1.38}, {"pair": "Cr–Cr", "distance_Å": 8.9, "neighbours": 2, "spins": "parallel", "J_meV": -0.63}]}, "ground_state": {"method": "r²SCAN+rVV10", "program": "dft", "energy_above_hull_meV_per_atom": 8, "magnetic_order": "antiferromagnetic"}, "notes_on_the_results": {"notes": ["They are fitted to E = −Σ J e·e over pairs of unit vectors, so a positive J favours parallel spins. There are 4 couplings, out to 9.1 Å, which take in those of longer bonds. Of the couplings, 1 is too small to tell from none, and taken as none. The fit misses the energies by 0.14 meV per spin, where those energies span 6.8 meV per spin. So large a misfit could hide weak couplings that matter, so the results are rough.", "All of one atom's couplings add up to: Cr +5.65 meV. In such a sum each counts as positive where it favours this order. In the model, parallel spins lie 5.5 meV per spin above this order, with the structure held.", "In the model this order is stable against every small turn, so no spiral, canting or other order lies lower."]}, "run_times": {"this_property": ["r²SCAN+rVV10 single point, 10 runs (22 atoms, spin-polarised): from 8 s to 37 s (both of those: 18 k-points) on 16 vCPUs, summing to 3.2 min.", "UppASD, classical Heisenberg Monte Carlo temperature scan with the model's ground state and spin waves (2 spins and 8 couplings per cell, supercells of some thousands of spins): 28 s on 16 vCPUs (Intel Xeon).", "Together these used 59 vCPU-minutes."]}}